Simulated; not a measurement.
{"formula": "Y3CuAl3Sn2", "space_group": "P-62m", "property": "Bader charges", "method": {"name": "r²SCAN, with Bader's analysis of the density", "program": "our DFT code", "known_error": "In our tests on over 100 crystals, our DFT code's and VASP's mean charges of an element differed by 0.01 e in the median, and by about 0.3 e at most, in perchlorates, where our DFT code's match a calculation with all the electrons."}, "notes": ["A Bader charge is not an oxidation state: in a salt it's usually smaller, and in an alloy it also counts how the atoms share the space.", "Our own script averages the atoms' charges, and gives any maximum of the density on a bond between two like atoms of a non-metal or metalloid to those atoms.", "Electrons between the atoms, as in an electride, count as an atom's unless the density has a maximum there.", "The values leave out spin–orbit coupling."], "values": {"mean_charges_e": {"Y": 1.55, "Cu": -1.58, "Al": 0.25, "Sn": -1.91}, "mean_basin_volumes_Å3": {"Y": 16.7, "Cu": 22.1, "Al": 17.9, "Sn": 35.2}}, "structure": {"cell": {"a": 7.285, "c": 4.271}, "sites": [["Y", "3f", 0.3866, 0, 0], ["Cu", "1a", 0, 0, 0], ["Al", "3g", 0.7788, 0, 0.5], ["Sn", "2d", "1/3", "2/3", 0.5]], "relaxed_in": "r²SCAN", "starting_structure": "a calculated one from the Alexandria database"}, "ground_state": {"method": "r²SCAN", "program": "our DFT code", "energy_above_hull_meV_per_atom": 30, "magnetic_order": "none"}, "run_times": {"this_property": ["Our DFT code, r²SCAN single point with Bader charges (9 atoms, 588 k-points): 26 s on 4 vCPUs (AMD EPYC)."]}}